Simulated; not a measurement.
{"formula": "PdSiTe3", "space_group": "C2/m", "property": "band gap under pressure", "method": {"name": "r²SCAN+rVV10, from cells of slightly less and more volume with the shape and atoms relaxed, at 0 K", "program": "dft", "known_error": "In our tests of r²SCAN on nine mostly stiff crystals without moments, the gap's dE/d ln V was on average 1.0 eV from the measured one and its dE/dP 7 meV per GPa, though a soft crystal's error per GPa can be many times that."}, "notes": ["Its molecules, chains or layers are only weakly bound to one another, so the modulus, and any slope per GPa, is rough.", "The slopes leave out spin–orbit coupling, which can change them.", "The remaining notes are on the crystal's structure and ground state.", "Without spin–orbit coupling, a narrow gap in r²SCAN+rVV10 of a compound of Sb, Te, Hg or Tl can be too wide as well as too narrow."], "caution": "The crystal's structure or ground state is in some doubt; see the notes after the results.", "structure": {"cell": {"a": 15.757, "b": 3.89, "c": 10.029, "beta": 104.39}, "sites": [["Pd", "4i", 0.1143, 0, 0.4699], ["Si", "4i", 0.4118, 0, 0.1977], ["Te", "4i", 0.131, 0, 0.9677], ["Te", "4i", 0.3143, 0, 0.3628], ["Te", "4i", 0.424, 0, 0.7095]], "relaxed_in": "r²SCAN+rVV10", "starting_structure": "a guess, made by putting other elements into a structure that a learned potential had relaxed, and scaling its cell"}, "values": {"gap_slope_with_pressure_meV_per_GPa": -182, "gap_slope_with_log_volume_eV": 3.59, "least_direct_gap_slope_with_log_volume_eV": 3.42, "hydrostatic_bulk_modulus_GPa": 19.7}, "ground_state": {"method": "r²SCAN+rVV10", "program": "dft", "energy_above_hull_meV_per_atom": 75, "band_gap_eV": 0.79, "band_gap_with_spin_orbit_eV": 0.8, "magnetic_order": "none"}, "notes_on_the_results": {"notes": ["With 2% less and more volume (steps of 0.02 in ln V), and the shape and atoms relaxed, the pressure changes by +0.44 and −0.35 GPa, which is a bulk modulus of 19.7 GPa. Each 1% of volume changes a by 0.38%, b by 0.07% and c by 0.56%, and the angles too.", "The r²SCAN+rVV10 gap changes by −73 meV when squeezed and by +70 meV when stretched, so dE/d ln V is 3.59 eV and dE/dP is −182.2 meV per GPa.", "The least direct gap changes by −70 meV when squeezed and by +67 meV when stretched, so its dE/d ln V is 3.42 eV and its dE/dP is −173.7 meV per GPa.", "The remaining notes are on the crystal's structure and ground state.", "The crystal's relaxation moved far from the starting structure."]}, "run_times": {"this_property": ["r²SCAN+rVV10 relaxation in a fixed cell, 9 runs (10 atoms, 120 k-points): from 14 s (4 steps) to 26 s (6 steps) on 16 vCPUs, summing to 2.9 min.", "r²SCAN+rVV10 single point with band energies, 3 runs (10 atoms): from 6 s (96 k-points, bands at 39 k-points) to 7 s (36 k-points, bands at 38 k-points) on 16 vCPUs (AMD EPYC), summing to 19 s.", "Together these used 51 vCPU-minutes."]}}